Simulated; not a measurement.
{"formula": "MgCuAl", "space_group": "Cmcm", "property": "electric field gradients and quadrupole couplings", "method": {"name": "r²SCAN", "program": "dft", "known_error": "In our tests on 74 crystals, 83 quadrupole couplings of various elements lay typically 10% from the measured ones, and within 25% four times in five, though small ones can be far off."}, "notes": ["The gradients are for atoms at rest. Vzz is the tensor's principal value of largest size. A coupling is the size of eQVzz/h, for the isotope's tabulated quadrupole moment Q (Stone, IAEA, INDC(NDS)-0833, 2021)."], "caution": "Some of these results are doubtful; see the notes after them.", "structure": {"cell": {"a": 4.056, "b": 9.408, "c": 5.104}, "sites": [["Mg", "4c", 0, 0.288, 0.25], ["Cu", "4c", 0, 0.5737, 0.25], ["Al", "4a", 0, 0, 0]], "relaxed_in": "r²SCAN", "starting_structure": "a calculated one from the Alexandria database"}, "values": {"sites": {"Mg": {"Vzz_1e21_V_per_m2": -0.76, "asymmetry": 0.25, "isotope": "25Mg", "quadrupole_coupling_size_MHz": 3.63, "highest_NQR_line_MHz": 1.08}, "Cu": {"Vzz_1e21_V_per_m2": -1.03, "asymmetry": 0.14, "Vzz_axis": "along a", "isotope": "63Cu", "quadrupole_coupling_size_MHz": 5.47, "highest_NQR_line_MHz": 2.74}, "Al": {"Vzz_1e21_V_per_m2": 3.32, "asymmetry": 0.24, "isotope": "27Al", "quadrupole_coupling_size_MHz": 11.8, "highest_NQR_line_MHz": 3.49}}}, "ground_state": {"method": "r²SCAN", "program": "dft", "energy_above_hull_meV_per_atom": 58, "magnetic_order": "none"}, "notes_on_the_results": {"notes": ["By Löwdin's projections, Cu's d orbitals hold 9.77 electrons, and dxy + dx²−y² − (dxz + dyz)/2 − dz² is +0.05, with z along the axis of Vzz. These counts move charge from anions to cations, so they compare only between sites with like neighbours, and to about 0.03 electron. A positive imbalance makes Vzz more positive, but uneven p orbitals, which aren't counted, often outweigh it.", "At Mg and Al, a coarser mesh of k-points may change the gradient by up to a quarter, or by 0.04 × 10²¹ V/m² where it is small.", "The remaining notes are on the crystal's structure and ground state.", "The crystal lies 58 meV per atom above another structure of this formula, one from our own calculations in space group Cmcm too but with its atoms arranged differently."]}, "run_times": {"this_property": ["r²SCAN single point with electric field gradients, 2 runs (6 atoms): 8 s (2,160 k-points) and 16 s (3,840 k-points) on 16 vCPUs (Intel Xeon).", "r²SCAN single point (6 atoms, 960 k-points): 33 s on 4 vCPUs (Intel Xeon).", "Together these used 8.6 vCPU-minutes."]}}